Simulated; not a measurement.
{"formula": "FePd4ZnGa2", "space_group": "P4/mmm", "property": "magnetic ground state among collinear orders", "method": {"name": "r²SCAN", "program": "dft", "known_error": "On metals of V to Ni other than oxides and halides in our tests, it told rightly whether a magnet has a net moment or is an antiferromagnet in 82 of 96, made strong magnets' net moments 14% too large on average, and gave moments to 13 of 22 that have no magnetic order. Its competing phases and elements may have used any of our builds. Put on one zero, their energies agreed within 0.13 meV per atom in nine of ten, but about one magnetic run in fifty ended in another state."}, "notes": ["The moments are spins alone, and a site's is that within a sphere whose radius is about 0.4 of its atom's shortest bond.", "r²SCAN puts the magnetic metals Cr, Fe and Co too low in energy beside many of their compounds, so one that has been made can seem unstable, most of all where that element is among its competing phases.", "Plain r²SCAN's moments in the antiferromagnetic metals that we tested were about right where the measured ones are large, but 1 to 2 μB too high where those are about 2 μB or less. Plain r²SCAN also gives moments, small or large, to many metals that have no magnetic order."], "caution": "Some of these results are doubtful; see the notes after them.", "values": {"magnetic_order": "antiferromagnetic", "kind_of_order_is_decided_in_this_method": true, "net_moment_μB_per_formula_unit": 0.0, "site_moments_μB": {"Fe": [3.26, -3.26], "Pd": [0.07, -0.07]}, "list_of_orders": [{"order": "the ground state's order (spins opposed in none of the Fe–Fe pairs at 4.46 Å and all at 5.69 Å)", "energy_meV_per_magnetic_atom": -12.6}, {"order": "spins opposed in none of the Fe–Fe pairs at 4.46 Å and half at 5.69 Å", "energy_meV_per_magnetic_atom": -2.9}, {"order": "parallel spins", "energy_meV_per_magnetic_atom": 0}, {"order": "spins opposed in half of the Fe–Fe pairs at 4.46 Å and none at 5.69 Å", "energy_meV_per_magnetic_atom": 61}, {"order": "spins opposed in all of the Fe–Fe pairs at 4.46 Å and all at 5.69 Å", "energy_meV_per_magnetic_atom": 100}]}, "structure": {"cell": {"a": 4.461, "c": 5.693}, "sites": [["Fe", "1a", 0, 0, 0], ["Pd", "4i", 0, 0.5, 0.2481], ["Zn", "1d", 0.5, 0.5, 0.5], ["Ga", "1b", 0, 0, 0.5], ["Ga", "1c", 0.5, 0.5, 0]], "relaxed_in": "r²SCAN", "starting_structure": "a calculated one from the Open Quantum Materials Database"}, "ground_state": {"method": "r²SCAN", "program": "dft", "energy_above_hull_meV_per_atom": 71}, "notes_on_the_results": {"notes": ["By their coarse meshes of k-points, the list's energies can be several meV off.", "Spins are parallel out to 4.46 Å, and opposed in all of the Fe–Fe pairs at 5.69 Å and in none at 6.31 Å. The spins form alternating (001) layers, 5.7 Å apart.", "This is the lowest state found from 12 collinear starts. The list's distances and energies, per Fe, are from rougher runs with fewer k-points, on the structure relaxed from parallel spins. With the full k-points, and relaxed only where that promised a gain, this state lies 4.6 meV per Fe below parallel spins. Relaxing this order promised next to no gain, so its structure is the one to which the parallel start relaxed. The list leaves out further states, from +80 up."]}}